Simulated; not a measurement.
{"formula": "Zr2Pd8Si", "space_group": "Immm", "property": "Bader charges", "method": {"name": "r²SCAN, with Bader's analysis of the density", "program": "our DFT code", "known_error": "In our tests on over 100 crystals, our DFT code's and VASP's mean charges of an element differed by 0.01 e in the median, and by about 0.3 e at most, in perchlorates, where our DFT code's match a calculation with all the electrons."}, "notes": ["Sites are numbered by element in the order of the structure's list, and are given only where an element's atoms differ by 0.05 e or more.", "A Bader charge is not an oxidation state: in a salt it's usually smaller, and in an alloy it also counts how the atoms share the space.", "Our own script averages the atoms' charges, and gives any maximum of the density on a bond between two like atoms of a non-metal or metalloid to those atoms.", "Electrons between the atoms, as in an electride, count as an atom's unless the density has a maximum there."], "values": {"mean_charges_e": {"Zr": 1.8, "Pd": -0.59, "Si": 1.16}, "charges_of_unlike_sites_e": {"Pd1": -0.39, "Pd2": -0.57, "Pd3": -0.71}, "mean_basin_volumes_Å3": {"Zr": 12.6, "Pd": 17.7, "Si": 9.6}}, "structure": {"cell": {"a": 4.587, "b": 5.684, "c": 13.503}, "sites": [["Zr", "4i", 0, 0, 0.1883], ["Pd", "4g", 0, 0.254, 0], ["Pd", "4j", 0.5, 0, 0.3132], ["Pd", "8l", 0, 0.2576, 0.3687], ["Si", "2c", 0.5, 0.5, 0]], "relaxed_in": "r²SCAN", "starting_structure": "a calculated one from the Alexandria database"}, "ground_state": {"method": "r²SCAN", "program": "our DFT code", "energy_above_hull_meV_per_atom": 89, "magnetic_order": "none"}, "run_times": {"this_property": ["Our DFT code, r²SCAN single point with Bader charges (11 atoms, 540 k-points): 62 s on 4 vCPUs (Intel Xeon)."]}}